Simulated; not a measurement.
{"step": "Ni(CH3N(CH3)CH2C(CH3)O)* → Ni* + CH3N(CH3)CH2C(CH3)O*", "face": "NiSi₂(111)", "about": "Part of a network of reactions for the thermal atomic layer deposition of NiSi2 on itself. The slab was cut from the crystal at rev-vdW-DF2's lattice (a = 5.437 Å), and is 10.9 Å thick, with its lowest 50% of atoms held and Si outermost. In rev-vdW-DF2 it had the lowest surface energy of 18 endings of 9 low-index faces that aren't polar, each in its smallest cell, at chemical potentials midway between those of the film's equilibria with its two neighbouring solids. In rev-vdW-DF2's tests of this slab with Cl, CO and an adatom, a finer k-mesh than the energies' moved an energy of adsorption by up to 0.02 eV (2.5%), a wider cell (where the site was the same) by 0.009 eV (1.1%), and more held layers by 0.01 eV (1.2%), where the percentages are of those energies' mean size.", "method": "Plane-wave PAW DFT in our DFT code. rev-vdW-DF2 made the structures and vibrations, from starts that learned potentials proposed, and r²SCAN+rVV10, optB88-vdW and RPBE are single points on those structures. optB88-vdW is close kin to rev-vdW-DF2, so their agreement shows little, and RPBE has no dispersion, so it binds large fragments too weakly. A star marks what is adsorbed. Each fragment is alone in its cell on a clean face, where a film that grows is crowded and rough. Energies are electronic, with no zero-point energy unless they say so. The slab is Ni36Si72, with its lowest 54 atoms held, in a cell of 1.15 nm² by 30 Å, with a dipole correction. Its k-mesh is 2×2 shifted for structures and 3×3 shifted for energies, which are extrapolated from a Gaussian smearing of 0.2 eV. Each energy had a search for lower electronic states. rev-vdW-DF2's also tested for a magnet, and the other methods have spin only where it found one. Wavenumbers are with the slab held still, so by the reduced mass the stretch of a bond to one of its atoms is too low, by up to about half where that atom is much the lighter. Reactants and products are each at their lowest found, and apart, from runs that aren't among those timed here. Atoms count as bonded within 1.22 times the sum of their covalent radii plus 0.1 Å, and hollows of different stacking aren't told apart.", "search": "The learned potential PET-MAD began 32 scans, and refined the lowest, which it also tried at 24 other places. Another learned potential climbed from 32 copies of the lowest tops. DFT tried 1 of the lowest paths, and a lower one may exist. Moves between sites and conformers are taken to be faster than the step. One calculator jumped between all these structures, which is the likely cause of any warning on its trajectory's energy.", "known_errors": ["Against 15 barriers of small molecules on Ru, Rh, Ir and NiAl, derived from measurements (three are those of functionals that match molecular beams, one of them RPBE), the mean absolute error was 0.41 eV (46% of the mean size) in rev-vdW-DF2, 0.50 (55%) in r²SCAN+rVV10, 0.35 (39%) in optB88-vdW and 0.16 (18%) in RPBE. On average rev-vdW-DF2 put the 7 from the gas 0.56 eV (77%) too low, the 5 splittings on the surface 0.29 eV (31%) too low and the 3 recombinations 0.28 eV (22%) too high. In rev-vdW-DF2, 29 differences between them of over 0.2 eV (0.87 on average) were 58% off, and 86% had the right sign. So rev-vdW-DF2 missed our pass mark (0.2 eV and 25%, with differences under 50% off and 85% right in sign). RPBE met it. Trends between faces are barely tested. No measured case had a halogen, a precursor or a large ligand, or was on Mo or a silicide.", "In all 26 whole reactions that were checked against tabulated enthalpies (of metal halides, carbonyls and RuO₄), all four methods put the way from the gaseous precursor to the film too far uphill, by a mean 1.6 to 1.9 eV a molecule (47% to 57% of the mean size). Their spread doesn't show this error, and how it's shared among the steps is unknown.", "A random 162 steps were searched again on PET-MAD alone, about three times as hard and from another seed. In rev-vdW-DF2 its top was over 0.1 eV lower (about 14% of a typical barrier) in 24, and that much higher in 11. Only 10 of the lower ones were converged saddles that lead to the products, and those were at most 0.5 eV lower.", "As a test of the program alone, VASP made r²SCAN+rVV10 single points on the same structures for 1099 steps of smaller fragments without spin. Its barriers differed from our DFT code's by a mean 0.004 eV (0.6% of their mean size), and by at most 0.03."], "outcome": "The top is a saddle that was converged on DFT's forces, with a negative curvature along its mode. DFT relaxations from its two sides gave the structures before and after it. Those could stop at 0.05 eV/Å, so either may be a shelf and no true minimum.", "top_above_the_reactants_eV": {"rev-vdW-DF2": 0.62, "r²SCAN+rVV10": 0.68, "optB88-vdW": 0.56, "RPBE": 0.5, "range": "0.18 eV, 31% of their mean size (0.12 eV without RPBE)"}, "reaction_energy_eV": {"rev-vdW-DF2": 0.12, "r²SCAN+rVV10": 0.06, "optB88-vdW": 0.13, "RPBE": 0.17, "range": "0.11 eV, 92% of their mean size (0.07 eV without RPBE)", "signs": "agree"}, "rates": {"about": "By transition-state theory, at kT/h over the highest in free energy of the top and the two sides, with no tunnelling, diffusion or count of equivalent paths. Where two fragments meet, a constant is per site, and is to be multiplied by both coverages. The adsorbate's atoms vibrate harmonically on a rigid slab, with imaginary modes and those under 50 cm⁻¹ raised to that, which understates the entropy of what is loosely bound.", "°C": [200, 300, 400], "forward": {"rev-vdW-DF2_zero_point_change_to_the_top_eV": -0.04, "rev-vdW-DF2_prefactor_over_the_top_at_300_°C_per_s": "9.8e+12", "log10_rate_constant_per_s": {"rev-vdW-DF2": [6.7, 7.8, 8.6], "r²SCAN+rVV10": [6.1, 7.4, 8.2], "optB88-vdW": [7.4, 8.4, 9.1], "RPBE": [8.0, 8.9, 9.5], "range": [1.9, 1.5, 1.3], "range_without_RPBE": [1.3, 1.0, 0.9]}}, "backward": {"rev-vdW-DF2_zero_point_change_to_the_top_eV": -0.04, "rev-vdW-DF2_prefactor_over_the_top_at_300_°C_per_s": "1.2e+13", "log10_rate_constant_per_s": {"rev-vdW-DF2": [8.0, 8.9, 9.6], "r²SCAN+rVV10": [6.8, 7.9, 8.7], "optB88-vdW": [8.8, 9.6, 10.1], "RPBE": [9.8, 10.4, 10.8], "range": [3.0, 2.5, 2.1], "range_without_RPBE": [2.0, 1.7, 1.4]}}}, "in_rev-vdW-DF2": {"apart": {"Ni(CH3N(CH3)CH2C(CH3)O)*": "Ni to 3 Ni and 4 Si; O to 1 Si; N to 1 Si", "Ni*": "Ni to 3 Ni and 4 Si", "CH3N(CH3)CH2C(CH3)O*": "C to 1 Si; O to 1 Si; N to 1 Si"}, "along_the_path": {"before": {"eV_against_the_top_on_the_structures_mesh": -0.41, "parting_Ni1–N11_Å": 2.13, "bonded": "Ni to 3 Ni and 4 Si; C to 1 Si; O to 1 Si"}, "top": {"eV_against_the_top_on_the_structures_mesh": 0.0, "parting_Ni1–N11_Å": 3.08, "bonded": "Ni to 3 Ni and 4 Si; C to 1 Si; O to 1 Si"}, "after": {"eV_against_the_top_on_the_structures_mesh": -0.25, "parting_Ni1–N11_Å": 3.2, "bonded": "Ni to 3 Ni and 4 Si; C to 1 Si; O to 1 Si; N to 1 Si"}}, "at_the_top": {"bonds_to_the_slab_Å": {"Ni1–Si(s)": [2.18, 2.31, 2.32, 2.34], "Ni1–Ni(s)": [2.55, 2.58, 2.61], "C6–Si(s)": [2.01], "O7–Si(s)": [1.71]}, "own_bonds_Å": {"C2–C6": 1.52, "C6–O7": 1.44, "C6–C8": 1.56, "C8–N11": 1.46, "N11–C12": 1.47, "N11–C16": 1.47}, "bader_charge_e": -1.57, "bader_charges_e": {"Ni1": -0.27, "C2": 0.02, "C6": -0.06, "O7": -1.31, "C8": 0.32, "N11": -0.94, "C12": 0.31, "C16": 0.31}, "work_function_eV": {"clean": 4.74, "with_it": 4.14}, "d_band_centre_of_the_bonded_atoms_when_clean_eV": -2.67, "largest_move_of_a_slab_atom_Å": 0.82, "wavenumbers_cm-1": "57i 69 84 140 153 180 185 201 215 229 235 260 289 303 321 361 386 419 476 557 606 792 842 901 931 1009 1013 1031 1078 1080 1102 1144 1159 1240 1294 1340 1352 1386 1408 1418 1426 1429 1432 1440 1448 1459 2795 2838 2849 2918 2929 2969 2981 2984 3014 3018 3064", "structure_Å": "Ni1 0.00 0.00 0.52; C2 -4.73 -1.58 2.73; H3 -5.54 -1.03 2.21; H4 -4.61 -1.14 3.74; H5 -5.04 -2.63 2.84; C6 -3.42 -1.48 1.97; O7 -3.09 -0.09 1.83; C8 -2.36 -2.31 2.77; H9 -2.38 -3.34 2.38; H10 -2.72 -2.37 3.83; N11 -0.97 -1.86 2.79; C12 -0.09 -2.95 3.22; H13 0.96 -2.62 3.19; H14 -0.33 -3.28 4.25; H15 -0.20 -3.82 2.54; C16 -0.77 -0.72 3.69; H17 0.28 -0.37 3.61; H18 -1.44 0.10 3.42; H19 -0.96 -1.01 4.74; Si(s) 0.10 0.03 -1.65; Ni(s) -1.77 -1.18 -0.89; Ni(s) 0.16 2.24 -0.73; Ni(s) 2.01 -1.11 -0.71; Si(s) 2.01 1.11 0.08; Si(s) -2.23 0.64 0.55; Si(s) 0.09 -2.25 0.00; Si(s) -3.67 -2.16 0.09"}}, "notes_on_the_results": {"doubts": ["The top moves an atom of the slab by 0.82 Å, so it doesn't simply lie on the face as that was cut."]}, "run_times": ["a search for a fragment's poses with the learned potential PET-MAD (127 atoms): 1,040 s on 16 vCPUs (AMD EPYC).", "a search for a step's saddles with the learned potential PET-MAD (127 atoms): 2,570 s on 16 vCPUs (Intel Xeon).", "rev-vdW-DF2 search for a saddle and its ends in our DFT code, with the learned potential PET-MAD choosing the steps (127 atoms): 645 s on 16 vCPUs (AMD EPYC).", "rev-vdW-DF2 relaxation of a slab in our DFT code (108 atoms): 33 s on 16 vCPUs (AMD EPYC).", "rev-vdW-DF2 single point on a slab in our DFT code, with a search for lower electronic states, 3 runs (108 to 127 atoms): 26 to 398 s each on 16 vCPUs (AMD EPYC).", "r²SCAN+rVV10 single point on a slab in our DFT code, with a search for lower electronic states, 2 runs (108 to 127 atoms): 154 to 320 s each on 16 vCPUs (AMD EPYC).", "optB88-vdW single point on a slab in our DFT code, with a search for lower electronic states, 2 runs (108 to 127 atoms): 47 to 84 s each on 16 vCPUs (AMD EPYC).", "RPBE single point on a slab in our DFT code, with a search for lower electronic states, 2 runs (108 to 127 atoms): 34 to 68 s each on 16 vCPUs (AMD EPYC).", "searches for saddles and their ends with a learned potential, and not DFT (127 atoms): 40 s on one shared H100.", "rev-vdW-DF2 force constants of an adsorbate by finite differences in our DFT code, 4 runs (127 atoms): 608 to 1,073 s each on 16 vCPUs (AMD EPYC, Intel Xeon)."]}